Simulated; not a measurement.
{"conductor": "Pd2Al3 (D513)", "space_group": "P-3m1 (164)", "shape": "a free-standing (0001) film with both faces ending in Al that, as cut, lies 1.02 Å above the next layer, of Pd", "atoms_in_the_bare_cut's_repeat": "Al18Pd12", "nominal_thickness_nm_at_r²SCAN's_lattice": 3.1, "series": ["The (0001) films of Pd2Al3 (D513) with both faces ending in Al that, as cut, lies 1.02 Å above the next layer, of Pd", "Conductors' bare films of about 3 nm in thickness"], "about": "The ballistic conductance counts the channels that are open along the current, with the atoms at rest. It's the most that this perfect periodic structure could pass, with ideal contacts, and isn't a resistivity: a real line conducts far less once it's longer than a mean free path, and roughness can scatter its surface's states most.", "method": "Plane-wave PAW DFT in VASP, in r²SCAN, PBEsol, RPBE and PBEsol+SOC, at 450 eV, with the datasets Al and Pd, about 15 Å of vacuum and no dipole correction. The structure is r²SCAN's, and in PBEsol and RPBE it's scaled evenly to that method's own bulk volume, without being relaxed again. PBEsol+SOC adds spin–orbit coupling to PBEsol's converged potential, without further self-consistency. The self-consistent run, which gives the work function, has a Gaussian smearing of 0.06 eV, and k-points that span 60 Å or more. In its fixed potential we took the bands and their slopes at 52 k-points in r²SCAN. Our own script then continued each level linearly across its cell of that mesh, found the chemical potential at 300 K, and averaged the number of open channels over the electrons' energies. The bulk's values are calculated likewise, along the same direction. The nominal thickness is that of a layer that holds the conductor's atoms at the bulk's mean volume for an atom. The excess energy is at 0 K, over as much of the bulk crystal as its atoms make. 1 fΩ m² is 10⁻¹⁵ Ω m², and one quantum is 77.5 µS.", "structure_found_by": "It's a flat cut through the crystal. It keeps r²SCAN's bulk lattice along its plane, in the shortest repeat. PBEsol relaxed all its atoms, both as cut and from a shaken start with no symmetry. The shaken one ended no lower, to within 9 meV, so r²SCAN then relaxed the other. Longer repeats and other packings weren't searched, so it needn't be the lowest form, and a real film might reconstruct or break up. r²SCAN's relaxation has 0.1 eV of smearing, and k-points that span 40 Å or more. With those it also tried a start with parallel moments and one with mixed signs. No moment of 0.1 μB stayed that lowers the cell by 3 meV, so the final runs start with no spin.", "tests": "Our sums gave free electrons' exact conductance within 1% in one, two and three dimensions, but they can miscount at a node or a small gap, usually upwards, unless the mesh there is very fine. Several metals' bulk conductances are within about 1% of those that a second code, our DFT code, gave by another method, and CoSi's and CuAl2's within 3%. A finer mesh moved most tested bulks' by at most about 1%. In seven films, of Cu, Ru, Mo, NiAl, MoP, CoSi and NbAs, a cutoff of 600 eV, 5 Å more vacuum, denser k-points or a finer mesh for the bands moved r²SCAN's conductance by at most 1.1%, its excess energy by 0.4% and its work function by 0.03 eV (0.7%). ", "lab_check": "The conductance hasn't been checked against measurements. The work functions missed our check, on 24 clean faces of ten elements, in films of 1.5 nm or more, against Derry, Kern and Worth's recommended values (as arXiv:1902.07811 quotes them). On average r²SCAN's were 0.28 eV (5.9%) off, PBEsol's 0.20 eV (4.2%) and RPBE's 0.41 eV (8.7%), mostly too low, where our mark was 5%. Their changes between faces were 38 to 43% off, against a mark of 35%, though about 89% had the right sign.", "results": {"r²SCAN": {"ballistic_conductance_along": {"[11-20]": {"in_quanta_of_2e2_over_h_per_nm_of_width": 21.0, "per_area_of_the_cross_section_per_fOhm_m2": 0.526, "the_bulk's_per_fOhm_m2": 0.538, "over_the_bulk's": 0.978, "quanta_with_the_chemical_potential_shifted_by_eV": {"-0.2": 22.1, "-0.1": 22.0, "+0.1": 19.7, "+0.2": 19.8}}, "[1-100]": {"in_quanta_of_2e2_over_h_per_nm_of_width": 21.0, "per_area_of_the_cross_section_per_fOhm_m2": 0.525, "the_bulk's_per_fOhm_m2": 0.548, "over_the_bulk's": 0.958, "quanta_with_the_chemical_potential_shifted_by_eV": {"-0.2": 22.1, "-0.1": 22.0, "+0.1": 19.7, "+0.2": 19.6}}}, "density_of_states_at_the_chemical_potential_per_eV_and_atom_of_the_conductor": 0.228, "the_bulk's_density_of_states": 0.22, "work_function_eV": 4.35, "excess_energy_eV_per_atom": 0.102, "excess_energy_per_nominal_surface_J_m2": 1.59}, "PBEsol": {"lengths_scaled_by": 0.9976, "ballistic_conductance_along": {"[11-20]": {"in_quanta_of_2e2_over_h_per_nm_of_width": 21.8, "per_area_of_the_cross_section_per_fOhm_m2": 0.546, "the_bulk's_per_fOhm_m2": 0.558, "over_the_bulk's": 0.979, "quanta_with_the_chemical_potential_shifted_by_eV": {"-0.2": 22.5, "-0.1": 22.8, "+0.1": 20.2, "+0.2": 20.5}}, "[1-100]": {"in_quanta_of_2e2_over_h_per_nm_of_width": 21.7, "per_area_of_the_cross_section_per_fOhm_m2": 0.545, "the_bulk's_per_fOhm_m2": 0.57, "over_the_bulk's": 0.957, "quanta_with_the_chemical_potential_shifted_by_eV": {"-0.2": 22.7, "-0.1": 22.9, "+0.1": 20.2, "+0.2": 20.4}}}, "density_of_states_at_the_chemical_potential_per_eV_and_atom_of_the_conductor": 0.252, "the_bulk's_density_of_states": 0.239, "work_function_eV": 4.34, "excess_energy_eV_per_atom": 0.102, "excess_energy_per_nominal_surface_J_m2": 1.6}, "RPBE": {"lengths_scaled_by": 1.014, "ballistic_conductance_along": {"[11-20]": {"in_quanta_of_2e2_over_h_per_nm_of_width": 21.8, "per_area_of_the_cross_section_per_fOhm_m2": 0.539, "the_bulk's_per_fOhm_m2": 0.546, "over_the_bulk's": 0.988, "quanta_with_the_chemical_potential_shifted_by_eV": {"-0.2": 22.7, "-0.1": 22.9, "+0.1": 20.2, "+0.2": 20.2}}, "[1-100]": {"in_quanta_of_2e2_over_h_per_nm_of_width": 21.8, "per_area_of_the_cross_section_per_fOhm_m2": 0.539, "the_bulk's_per_fOhm_m2": 0.56, "over_the_bulk's": 0.963, "quanta_with_the_chemical_potential_shifted_by_eV": {"-0.2": 22.8, "-0.1": 23.0, "+0.1": 20.2, "+0.2": 20.1}}}, "density_of_states_at_the_chemical_potential_per_eV_and_atom_of_the_conductor": 0.269, "the_bulk's_density_of_states": 0.251, "work_function_eV": 4.22, "excess_energy_eV_per_atom": 0.087, "excess_energy_per_nominal_surface_J_m2": 1.32}, "PBEsol+SOC": {"lengths_scaled_by": 0.9976, "ballistic_conductance_along": {"[11-20]": {"in_quanta_of_2e2_over_h_per_nm_of_width": 21.8, "per_area_of_the_cross_section_per_fOhm_m2": 0.546, "the_bulk's_per_fOhm_m2": 0.555, "over_the_bulk's": 0.983, "quanta_with_the_chemical_potential_shifted_by_eV": {"-0.2": 22.6, "-0.1": 22.9, "+0.1": 20.0, "+0.2": 20.4}}, "[1-100]": {"in_quanta_of_2e2_over_h_per_nm_of_width": 21.6, "per_area_of_the_cross_section_per_fOhm_m2": 0.543, "the_bulk's_per_fOhm_m2": 0.567, "over_the_bulk's": 0.958, "quanta_with_the_chemical_potential_shifted_by_eV": {"-0.2": 22.7, "-0.1": 22.9, "+0.1": 20.0, "+0.2": 20.2}}}, "density_of_states_at_the_chemical_potential_per_eV_and_atom_of_the_conductor": 0.254, "the_bulk's_density_of_states": 0.239}}, "agreement_on_the_conductance_per_area": {"[11-20]": {"range_across_methods_as_percent_of_their_mean": 4, "it_is": "within 3% of the bulk's in at least one method"}, "[1-100]": {"range_across_methods_as_percent_of_their_mean": 4, "it_is": "below the bulk's in every method"}}, "inside_the_film": {"about": "In r²SCAN. The shares of the conductance along [11-20] weigh each state by its projections on the atoms' spheres, which favour d orbitals.", "layers": 30, "spacings_of_the_top_layers_in_the_bulk_and_here_A": [[1.016, 0.869], [0.811, 0.734], [0.811, 0.967]], "percent_of_the_conductance_by_layer_from_the_top": [["Al", 1.3], ["Pd", 5.9], ["Al", 1.3], ["Pd", 6.0], ["Al", 1.1], ["Al", 1.3], ["Pd", 6.7], ["Al", 1.3], ["Pd", 6.7], ["Al", 1.3], ["Al", 1.2], ["Pd", 6.5], ["Al", 1.2], ["Pd", 6.9], ["Al", 1.3], ["Al", 1.3], ["Pd", 6.9], ["Al", 1.2], ["Pd", 6.5], ["Al", 1.2], ["Al", 1.3], ["Pd", 6.7], ["Al", 1.3], ["Pd", 6.7], ["Al", 1.3], ["Al", 1.1], ["Pd", 6.0], ["Al", 1.3], ["Pd", 5.9], ["Al", 1.3]], "surface_states": {"about": "States with over three quarters of their weight within 5 Å of the outermost atoms. We haven't tested which of them are topological.", "percent_of_the_conductance": 0, "percent_of_the_atoms_that_lie_there": 33}}, "structure_in_r²SCAN": {"repeat_A": [[4.2184, 0.0, 0.0], [2.1092, 3.6533, 0.0]], "currents'_directions": {"[11-20]": [1.0, 0.0, 0.0], "[1-100]": [0.0, -1.0, 0.0]}, "atoms_A": [["Al", 6.328, 1.218, 7.636], ["Pd", 2.109, -1.218, 8.506], ["Al", 4.218, 0.0, 9.24], ["Pd", 6.328, 1.218, 10.207], ["Al", 2.109, -1.218, 11.151], ["Al", 6.328, 1.218, 12.693], ["Pd", 2.109, -1.218, 13.704], ["Al", 4.218, 0.0, 14.52], ["Pd", 6.328, 1.218, 15.32], ["Al", 2.109, -1.218, 16.344], ["Al", 6.328, 1.218, 17.846], ["Pd", 2.109, -1.218, 18.861], ["Al", 4.218, 0.0, 19.671], ["Pd", 6.328, 1.218, 20.483], ["Al", 2.109, -1.218, 21.498], ["Al", 6.328, 1.218, 23.002], ["Pd", 2.109, -1.218, 24.017], ["Al", 4.218, 0.0, 24.829], ["Pd", 6.328, 1.218, 25.639], ["Al", 2.109, -1.218, 26.654], ["Al", 6.328, 1.218, 28.156], ["Pd", 2.109, -1.218, 29.18], ["Al", 4.218, 0.0, 29.98], ["Pd", 6.328, 1.218, 30.796], ["Al", 2.109, -1.218, 31.807], ["Al", 6.328, 1.218, 33.349], ["Pd", 2.109, -1.218, 34.293], ["Al", 4.218, 0.0, 35.26], ["Pd", 6.328, 1.218, 35.994], ["Al", 2.109, -1.218, 36.864]]}, "run_times": ["r²SCAN relaxation of a bulk crystal, in VASP, 2 runs (5 atoms): 88 to 93 s each on 16 vCPUs (AMD EPYC, Intel Xeon).", "r²SCAN bands of a bulk crystal, in VASP (5 atoms): 320 s on 32 vCPUs (AMD EPYC).", "PBEsol relaxation of a bulk crystal, in VASP, 2 runs (5 atoms): 19 to 89 s each on 16 vCPUs (AMD EPYC).", "PBEsol bands of a bulk crystal, in VASP (5 atoms): 315 s on 32 vCPUs (Intel Xeon).", "RPBE relaxation of a bulk crystal, in VASP, 2 runs (5 atoms): 21 to 83 s each on 16 vCPUs (AMD EPYC).", "RPBE bands of a bulk crystal, in VASP (5 atoms): 164 s on 32 vCPUs (AMD EPYC).", "PBEsol bands with spin–orbit coupling of a bulk crystal, in VASP (5 atoms): 662 s on 32 vCPUs (AMD EPYC).", "PBEsol relaxation of a film, in VASP, 2 runs (30 atoms): 332 to 1,455 s each on 32 vCPUs (AMD EPYC).", "r²SCAN relaxation of a film, in VASP (30 atoms): 763 s on 32 vCPUs (Intel Xeon).", "r²SCAN single point of a film, in VASP, 2 runs (30 atoms): 1,167 to 1,457 s each on 32 vCPUs (AMD EPYC).", "r²SCAN bands of a film, in VASP (30 atoms): 2,092 s on 32 vCPUs (AMD EPYC).", "r²SCAN single point of a bulk crystal, in VASP (5 atoms): 152 s on 16 vCPUs (Intel Xeon).", "PBEsol bands of a film, in VASP (30 atoms): 967 s on 32 vCPUs (AMD EPYC).", "PBEsol single point of a bulk crystal, in VASP (5 atoms): 56 s on 16 vCPUs (AMD EPYC).", "RPBE bands of a film, in VASP (30 atoms): 597 s on 32 vCPUs (Intel Xeon).", "RPBE single point of a bulk crystal, in VASP (5 atoms): 85 s on 16 vCPUs (Intel Xeon).", "PBEsol bands with spin–orbit coupling of a film, in VASP (30 atoms): 2,343 s on 32 vCPUs (AMD EPYC)."]}